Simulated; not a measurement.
{"series": "Guests making the same hops into vacancies of amorphous Ti₃₈B₂₅N₃₇, in which only the guest changes", "guest": "La", "host": "amorphous Ti₃₈B₂₅N₃₇", "what": "One La atom on a site of Ti, hopping into a vacancy of that site's element beside it. A real glass needn't diffuse by vacancies, which can close up, above all when it's warm.", "method": "Plane-wave PAW DFT in our DFT code, in neutral cells at the host's own lattice, with a Gaussian smearing of 0.1 eV and no vibrational terms. r²SCAN relaxed the atoms to about 0.025 eV/Å, and ran climbing-image elastic bands to 0.06, at the one k-point (¼, ¼, ¼) and without the program's default test that a top has only one unstable direction. Its energies are single points with a search for lower electronic states, on a shifted 2×2×2 mesh, with a smooth cutoff centred on 510 eV, and are extrapolated to no smearing. PBEsol and RPBE have the same structures, scaled to the host's volume in that functional, with no relaxation or search of their own, so a very low barrier can come out negative. They start from r²SCAN's state, or for a foreign guest from V to Ni afresh, with a moment on it.", "search": "The learned potential PET-MAD-S 1.6 tried 24 random vacancies, each with up to three of its nearest like atoms. 24 stayed open at both ends of a hop with a barrier, and each took its easiest such hop. r²SCAN ran 12 of them for the host's own atom, and these are among those that it confirmed. So they aren't a fair sample of all its sites, and probably favour that atom over a guest. A guest starts from that atom's band. The potential also relaxed three bowed paths for it, and r²SCAN ran the lowest that went another way, if that was about as low. Other neighbours' hops, and the vacancy's way back round the guest, weren't tried.", "definitions": "The substitution energy is that of exchanging a host atom for the guest, with both elements as reservoirs. It and the binding count from any lower state to which the host relaxed once its atom was put back (host_settled_by_eV). A vacancy's formation energy is against its own element too. The binding is positive where the guest makes the vacancy cheaper to form. The barrier is the path's top over its start. The activation over the host's own atom is the guest's barrier, less that atom's on the same hop and less the binding. An element's reference is its crystal, relaxed in each functional: double hexagonal close-packed La; hexagonal close-packed Ti. A rate is (kT/h) exp(−barrier/kT), with that prefactor assumed, for a guest that is already at the start. It ignores the hop back, and so is no rate of diffusion. Neighbours lie within 0.45 Å of the sum of the two covalent radii. Charges and volumes are Bader's, and are null where the program warned of unstable basins at or beside the guest, and for Be, whose charges proved erratic. Moments are Hirshfeld's, and in a host that is otherwise no magnet a small one on the cell alone may be an artefact. atoms_near lists those within 3.6 Å of the guest, by their x, y and z from it in Å. band is at the one k-point, and gives each image's distance of the guest from its start in Å, and its energy in eV. Of the other bands, an unfinished one was usually stopped as too high, so its top is no saddle, and one to no well ends under 0.05 eV below its top. band's_warnings are the program's own codes. estimated_change_at_a_relaxed_volume_eV comes from the pressures and the bulk modulus, and isn't included in any value.", "lab_check": "This sort of host hasn't been checked. In metallic glasses, changes between guests in the main method's mean activation over the host's own atom missed those in measured activation energies of diffusion by 105% of their size.", "known_errors": "Sites differ, and one guest's barriers in one host scatter by a median 60% of their mean. A missed path leaves a barrier too high. Twice as many bowed paths from another seed moved 48 barriers by a mean of 0.000 eV (0.0% of their mean size). Going from the one k-point to the mesh moved 1309 barriers of voids and vacancies by a mean of 0.05 eV (5% of their mean size), and a 3×3×3 mesh then moved 16 voids' barriers by a mean of 0.02 eV (1% of their mean size). VASP's r²SCAN, on the same structures, differed from 23 barriers by a mean of 0.005 eV (0.5% of their mean size). The test of a top's order left 13 voids' barriers unchanged, 12 of them in metallic glasses. Three more, in trial cells of nitrides, gave no comparison, as the repeat found a lower start. No larger cell was tried.", "the_host": {"cells": "3 periodic cells with no surface, chosen from four or five for a low energy and no strong Bragg peak, though so small a cell can be partly ordered or demixed. Learned potentials quenched them from the melt (NEP89, under 1 GPa, at about 7 and 8 K/ps; PET-MAD-S 1.6 at about 300 K/ps), with springs to keep hot anions from pairing. The learned PET-MAD-S 1.6 annealed each briefly and kept whichever of 400 or more local disturbances, swaps of unlike atoms among them, lowered it, and r²SCAN relaxed it to about zero stress. Such a glass can still settle further, and a deposited film can be more porous, less pure or crystalline.", "atoms_in_a_cell": {"B": 30, "N": 45, "Ti": 45}, "in_r²SCAN_without_spin": {"density_g_cm3": 4.27, "one_cell's_rough_bulk_modulus_GPa": 180, "states_at_the_Fermi_level_per_eV_and_atom": 0.31, "mean_Bader_charges_e": {"B": 0.27, "N": -1.88, "Ti": 1.7}}}, "over_the_hops": {"on_Ti_sites": {"substitution_energy_eV": {"count": 4, "mean": {"r²SCAN": 2.27, "PBEsol": 2.09, "RPBE": 1.97}, "r²SCAN's_range": [0.83, 3.91], "r²SCAN's_standard_error": 0.64, "methods'_agreement_beyond_0.05_eV": {"on_each_member's_sign": {"agree": 4, "disagree": 0}, "on_each_pair's_order": {"agree": 6, "disagree": 0}}}, "binding_to_the_vacancy_eV": null, "barrier_eV": null, "activation_over_the_host's_own_atom_eV": null}}, "hops": [{"hop": 1, "cell": 1, "between_sites_of": "Ti", "no_barrier": "From both sites the guest relaxed to within 1 Å of one place, so it makes no hop between them.", "no_binding": "The guest's places with and without the vacancy are 2.6 Å apart, so the difference between two sites would count as binding.", "doubts": ["At the start, the guest lies over 1 Å from its place in the hop of the host's own atom."], "substitution_energy_eV": {"r²SCAN": 1.93, "PBEsol": 1.56, "RPBE": 1.6}, "barrier_of_the_host's_own_atom_eV": {"r²SCAN": 1.59, "PBEsol": 1.57, "RPBE": 1.51}, "vacancy's_formation_energy_with_no_guest_eV": {"PBEsol": 3.95, "RPBE": 3.15}, "in_r²SCAN": {"with_no_vacancy": {"distance_from_the_site_Å": 0.5, "neighbours": {"B": {"count": 2, "shortest_Å": 2.68, "mean_Å": 2.79}, "N": {"count": 6, "shortest_Å": 2.3, "mean_Å": 2.64}, "Ti": {"count": 12, "shortest_Å": 2.94, "mean_Å": 3.34}}, "charge_e": 1.53, "volume_Å³": 18.6, "moment_μB": 0.0}, "at_the_start": {"neighbours": {"B": {"count": 3, "shortest_Å": 2.58, "mean_Å": 2.77}, "N": {"count": 7, "shortest_Å": 2.35, "mean_Å": 2.7}, "Ti": {"count": 10, "shortest_Å": 2.98, "mean_Å": 3.4}}, "charge_e": 1.74, "volume_Å³": 18.3, "moment_μB": 0.0, "atoms_near": "N -2.09 0.92 -0.58; N 0.92 0.58 2.24; N 0.00 -0.17 -2.55; B -0.89 -2.23 -0.94; N 2.07 1.20 -1.00; N 1.90 -1.70 -0.50; B -0.95 -1.23 -2.39; B 1.36 -0.78 2.40; Ti -0.56 1.97 2.17; N -2.12 0.45 2.24; Ti 2.31 1.86 0.96; N 0.55 3.09 0.76; Ti 1.17 -2.07 -2.24; Ti -2.92 -0.85 -1.19; Ti 1.01 -3.14 0.61; Ti 3.24 -0.43 -1.00; Ti 1.56 0.79 -2.96; Ti -1.88 1.42 -2.59"}}}, {"hop": 2, "cell": 2, "between_sites_of": "Ti", "no_barrier": "The guest hardly rests at its start, as its path rises by under 0.05 eV, on the band or in the single points.", "no_binding": "The pair falls from its start with hardly any barrier, so that is no resting place.", "substitution_energy_eV": {"r²SCAN": 0.83, "PBEsol": 0.82, "RPBE": 0.76}, "barrier_of_the_host's_own_atom_eV": {"r²SCAN": 1.58, "PBEsol": 1.79, "RPBE": 1.52}, "vacancy's_formation_energy_with_no_guest_eV": {"r²SCAN": 2.52, "PBEsol": 2.88, "RPBE": 2.03}, "in_r²SCAN": {"with_no_vacancy": {"distance_from_the_site_Å": 0.4, "neighbours": {"B": {"count": 5, "shortest_Å": 2.63, "mean_Å": 2.8}, "N": {"count": 5, "shortest_Å": 2.29, "mean_Å": 2.54}, "Ti": {"count": 8, "shortest_Å": 2.95, "mean_Å": 3.43}}, "charge_e": 1.71, "volume_Å³": 18.7, "moment_μB": 0.0}, "at_the_start": {"neighbours": {"B": {"count": 5, "shortest_Å": 2.69, "mean_Å": 2.83}, "N": {"count": 6, "shortest_Å": 2.33, "mean_Å": 2.62}, "Ti": {"count": 7, "shortest_Å": 3.29, "mean_Å": 3.55}}, "charge_e": 1.87, "volume_Å³": 19.6, "moment_μB": 0.0, "atoms_near": "N -0.09 1.00 -2.10; N -0.86 0.25 2.18; N 0.09 -2.21 -0.98; N 0.52 2.29 1.23; B 1.11 0.24 -2.45; B 0.13 1.35 2.35; B 2.59 0.94 -0.05; N 2.65 -0.13 0.90; B 1.62 2.37 0.18; B 2.56 0.49 -1.68; N -2.61 -1.64 0.71; Ti -1.52 -1.52 2.48; Ti -1.07 -1.69 -2.65; Ti 2.11 -0.72 2.63; Ti -1.52 -3.10 0.07"}}}, {"hop": 3, "cell": 2, "between_sites_of": "Ti", "no_barrier": "The guest hardly rests at its start, as its path rises by under 0.05 eV, on the band or in the single points.", "no_binding": "The pair falls from its start with hardly any barrier, so that is no resting place.", "substitution_energy_eV": {"r²SCAN": 2.41, "PBEsol": 2.2, "RPBE": 2.1}, "barrier_of_the_host's_own_atom_eV": {"r²SCAN": 0.56, "PBEsol": 0.5, "RPBE": 0.58}, "vacancy's_formation_energy_with_no_guest_eV": {"r²SCAN": 2.94, "PBEsol": 3.47, "RPBE": 2.65}, "in_r²SCAN": {"with_no_vacancy": {"distance_from_the_site_Å": 0.3, "neighbours": {"B": {"count": 3, "shortest_Å": 2.54, "mean_Å": 2.68}, "N": {"count": 7, "shortest_Å": 2.32, "mean_Å": 2.57}, "Ti": {"count": 10, "shortest_Å": 2.89, "mean_Å": 3.32}}, "charge_e": 1.59, "volume_Å³": 16.6, "moment_μB": 0.0}, "at_the_start": {"neighbours": {"B": {"count": 3, "shortest_Å": 2.63, "mean_Å": 2.76}, "N": {"count": 7, "shortest_Å": 2.35, "mean_Å": 2.59}, "Ti": {"count": 13, "shortest_Å": 2.93, "mean_Å": 3.67}}, "charge_e": 1.84, "volume_Å³": 17.8, "moment_μB": 0.0, "cell's_moment_μB": 0.8, "atoms_near": "N 1.26 0.73 1.84; N -2.03 -0.89 0.82; N 0.52 0.27 -2.35; N 2.35 -0.72 -0.17; B 2.41 0.09 1.05; N 0.35 -2.37 -1.10; N 0.80 2.49 -0.67; B -2.32 0.36 1.42; B -0.10 2.87 0.45; Ti 1.79 -1.12 -2.04; Ti -2.83 -0.05 -0.89; N -2.27 1.87 -1.28; N -1.80 1.05 2.54; Ti 2.29 2.45 0.93; Ti -2.42 2.47 0.65; Ti 1.73 1.91 -2.44"}}}, {"hop": 4, "cell": 3, "between_sites_of": "Ti", "no_barrier": "From both sites the guest relaxed to within 1 Å of one place, so it makes no hop between them.", "no_binding": "The guest's places with and without the vacancy are 2.5 Å apart, so the difference between two sites would count as binding.", "doubts": ["At the start, the guest lies over 1 Å from its place in the hop of the host's own atom."], "substitution_energy_eV": {"r²SCAN": 3.91, "PBEsol": 3.8, "RPBE": 3.41}, "barrier_of_the_host's_own_atom_eV": {"r²SCAN": 1.06, "PBEsol": 1.11, "RPBE": 1.04}, "vacancy's_formation_energy_with_no_guest_eV": {"PBEsol": 3.96, "RPBE": 3.14}, "in_r²SCAN": {"with_no_vacancy": {"distance_from_the_site_Å": 0.4, "neighbours": {"B": {"count": 4, "shortest_Å": 2.46, "mean_Å": 2.92}, "N": {"count": 6, "shortest_Å": 2.26, "mean_Å": 2.51}, "Ti": {"count": 8, "shortest_Å": 2.94, "mean_Å": 3.24}}, "charge_e": 1.6, "volume_Å³": 17.7, "moment_μB": 0.0}, "at_the_start": {"neighbours": {"B": {"count": 4, "shortest_Å": 2.67, "mean_Å": 2.84}, "N": {"count": 6, "shortest_Å": 2.32, "mean_Å": 2.63}, "Ti": {"count": 10, "shortest_Å": 3.19, "mean_Å": 3.51}}, "charge_e": 1.76, "volume_Å³": 18.4, "moment_μB": 0.0, "cell's_moment_μB": 2.6, "atoms_near": "N 0.37 1.75 -1.48; N 1.00 -2.29 0.29; N 0.22 1.79 1.80; N -1.87 -1.74 0.42; N -2.31 1.29 0.25; B 0.25 0.77 -2.55; B 0.66 0.70 2.51; B -1.08 -0.29 -2.66; B 2.00 -2.25 -0.77; N 1.84 -1.57 -2.05; Ti -1.80 1.88 -1.85; Ti -0.90 -1.90 2.47; N 3.32 -0.02 0.11; Ti -0.67 -3.25 -0.47; Ti -1.86 1.49 2.38; Ti 2.62 -1.61 1.45; Ti 2.94 0.10 -1.77; Ti -2.81 -1.39 -1.47; Ti -3.32 -0.45 1.25"}}}], "run_times": ["r²SCAN relaxations and elastic bands in our DFT code, for a hop into a vacancy, 4 runs (119 atoms): 24 to 37 s each on one H200.", "searches for lower electronic states, and single points in r²SCAN, PBEsol and RPBE, in our DFT code, 6 runs (119 to 120 atoms): 26 to 88 s each on one H200.", "a search for paths on the learned potential PET-MAD-S 1.6, 4 runs (119 atoms): 80 to 645 s each on 4 vCPUs (AMD EPYC, Intel Xeon).", "r²SCAN relaxations and elastic bands in our DFT code, for a hop into a vacancy, 4 runs (119 atoms): 16 to 38 s each on one H100.", "searches for lower electronic states, and single points in r²SCAN, PBEsol and RPBE, in our DFT code, 9 runs (119 to 120 atoms): 31 to 100 s each on one H100.", "r²SCAN relaxations in our DFT code, of a guest on the host's site, 4 runs (120 atoms): 130 to 212 s each on 8 vCPUs (AMD EPYC, AMD EPYC 9755, Intel Xeon).", "r²SCAN relaxation of an element's crystal in our DFT code, 2 runs (2 to 4 atoms): 12 to 338 s each on 8 vCPUs (AMD EPYC).", "PBEsol relaxation of an element's crystal in our DFT code, 2 runs (2 to 4 atoms): 8 to 19 s each on 8 vCPUs (AMD EPYC).", "RPBE relaxation of an element's crystal in our DFT code, 2 runs (2 to 4 atoms): 8 to 20 s each on 8 vCPUs (AMD EPYC)."]}